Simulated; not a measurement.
{"formula": "SrTh2Se5", "space_group": "P2_1/c", "property": "relaxed structure and formation energy", "method": {"name": "r²SCAN+rVV10", "program": "our DFT code"}, "notes": ["A learned potential took the relaxation's first steps, and DFT finished it. No distortion of lower symmetry was looked for, except any that an order of spins or orbitals brings, so the crystal may be unstable against one.", "The values with spin–orbit coupling rest on a further run, with no atom moved. All the others leave it out. In our tests on ThN and ThTe, the coupling raised the formation energy by 0.01 eV per atom in our DFT code, but by 0.06 and 0.03 in VASP.", "The hull is built from a list of measured and predicted phases of these elements, in the same method. Most of those were relaxed by a learned potential and then loosely by DFT, which in a few left the potential's cell as it was.", "In our tests the cohesive energies of Th to Cm missed by up to 1 eV per atom.", "A label such as Th1 counts that element's sites, in the structure's order.", "The formation energy is relative to fcc Sr (ferromagnetic in r²SCAN+rVV10, unlike the real metal; the moments lower that metal by about 8 meV per Sr atom), fcc Th and trigonal Se.", "Our list of phases has no other structure of this formula, so none was compared.", "Thorium has no stable isotope, so this crystal is radioactive.", "The gap in r²SCAN+rVV10 is typically 20 to 30% too narrow, by our tests.", "With spin–orbit coupling a gap in r²SCAN+rVV10 is usually too narrow, so it needn't be nearer the real one than the gap without."], "caution": "Some of these results are doubtful; see the notes after them.", "structure": {"cell": {"a": 8.753, "b": 7.914, "c": 12.547, "beta": 89.96}, "sites": [["Sr", "4e", 0.0058, 0.0372, 0.1735], ["Th", "4e", 0.2478, 0.5751, 0.009], ["Th", "4e", 0.4983, 0.5198, 0.3207], ["Se", "4e", 0.0426, 0.174, 0.4116], ["Se", "4e", 0.263, 0.6968, 0.782], ["Se", "4e", 0.2743, 0.1714, 0.6859], ["Se", "4e", 0.2768, 0.541, 0.5013], ["Se", "4e", 0.4564, 0.1618, 0.3996]], "relaxed_in": "r²SCAN+rVV10", "before_relaxation": {"source": "a measured one from the Crystallography Open Database", "space_group": "P2_1/c", "cell": {"a": 8.704, "b": 7.861, "c": 12.458, "beta": 90}, "sites": [["Sr", "4e", 0.0047, 0.0375, 0.1735], ["Th", "4e", 0.2479, 0.5766, 0.0095], ["Th", "4e", 0.498, 0.5214, 0.3207], ["Se", "4e", 0.0425, 0.1741, 0.4112], ["Se", "4e", 0.2625, 0.6969, 0.7814], ["Se", "4e", 0.275, 0.1723, 0.6857], ["Se", "4e", 0.2762, 0.5407, 0.5011], ["Se", "4e", 0.4558, 0.1632, 0.4002]]}}, "values": {"formation_energy_eV_per_atom": -2.15, "energy_above_hull_meV_per_atom": 0, "cohesive_energy_eV_per_atom": 5.67, "band_gap_eV": 1.73, "gap_is_direct": true, "least_direct_gap_eV": 1.73, "density_g_per_cm3": 7.23, "volume_Å3_per_atom": 27.16, "magnetic_order": "none", "formation_energy_with_spin_orbit_eV_per_atom": -2.148, "band_gap_with_spin_orbit_eV": 1.59, "least_direct_gap_with_spin_orbit_eV": 1.59, "dimensions_of_bonding": 3, "is_polar": false, "nearest_neighbours_Å": {"Th–Se": 2.84, "Sr–Se": 3.1}, "neighbours": {"Sr": "9 Se (8 at 3.10 to 3.44 and 1 at 4.02 Å)", "Th1": "7 Se at 2.84 to 3.05 Å [1 more Se at 3.87 Å]", "Th2": "8 Se at 2.99 to 3.15 Å", "Se1": "2 Th at 2.84 and 2.93 Å and 3 Sr (1 at 3.10, 1 at 3.19 and 1 at 4.02 Å)", "Se2, Se3 and Se4": "3 Th at 2.96 to 3.15 Å and 2 Sr at 3.21 to 3.44 Å", "Se5": "4 Th at 2.91 to 3.02 Å"}, "lowest_mixture_of_other_formulas": [{"formula": "ThSe2", "space_group": "Pnma", "share_of_atoms": 0.75, "formation_energy_eV_per_atom": -2.036, "structure_is_from": "the Materials Project"}, {"formula": "SrSe", "space_group": "Fm-3m", "share_of_atoms": 0.25, "formation_energy_eV_per_atom": -2.388, "structure_is_from": "the Materials Project"}], "energy_above_that_mixture_meV_per_atom": -26}, "measured": ["Measured at 113 K: a = 8.704 Å, b = 7.861 Å, c = 12.458 Å and β = 90.00° (Narducci and Ibers, Inorganic Chemistry, 1998; COD 4322907). The relaxed volume is 2.0% larger. In the measured cell, the relaxed fractional coordinates put every atom within 0.02 Å of its measured place.", "Measured: volume 26.64 Å³/atom (113 K, diffraction)."], "notes_on_the_results": {"notes": ["Through its 9 Se, Sr shares faces with 3 Sr and 3 Th, edges with 4 Th, and corners with 2 Sr and 7 Th. Through its 7 Se, Th1 shares a face with 1 Sr, edges with 4 Sr and 6 Th, and corners with 1 Sr and 2 Th. Through its 8 Se, Th2 shares faces with 2 Sr and 2 Th, edges with 5 Th, and corners with 6 Sr and 2 Th.", "The relaxed crystal is itself among the listed phases, one from the Materials Project, and the Materials Project or the COD lists a sample in its space group.", "No moments survive from a start with parallel spins.", "The band gap is direct, at Γ.", "Its band edges weren't searched for again with spin–orbit coupling, so its gap with that may be too wide."], "on_the_method": {"known_error": "On compounds with a large volume per atom in our tests, it missed measured formation enthalpies by 0.06 eV per atom and volumes by 1.7% on average. Its competing phases and elements may have used any of our builds. Put on one zero, their energies agreed within 0.13 meV per atom in nine of ten, but about one magnetic run in fifty ended in another state."}}, "run_times": {"relaxation_and_ground_state": ["The learned potential PET-MAD, first guess at the structure, which DFT may not use (32 atoms): 23 s on 4 vCPUs (AMD EPYC).", "Our DFT code, r²SCAN+rVV10 single point, 2 runs (32 atoms): 13 s (12 k-points, spin-polarised) and 40 s (48 k-points) on 16 vCPUs.", "Our DFT code, r²SCAN+rVV10 single point (32 atoms, 8 k-points): 36 s on 4 vCPUs (Intel Xeon).", "Our DFT code, r²SCAN+rVV10 relaxation (32 atoms, 12 k-points, 5 steps): 22 s on 16 vCPUs (Intel Xeon).", "Our DFT code, r²SCAN+rVV10 single point with band energies, 2 runs (32 atoms, 12 k-points): 18 s (bands at 5 k-points) and 60 s (bands at 58 k-points) on 16 vCPUs (Intel Xeon).", "Our DFT code, r²SCAN+rVV10+SOC single point with band energies (32 atoms, 8 k-points, bands at 13 k-points): 78 s on 16 vCPUs (Intel Xeon).", "Together these used 66 vCPU-minutes."]}}